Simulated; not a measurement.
{"formula": "HgCd3Te4", "space_group": "I-42m", "property": "spin–orbit splittings at the band edges", "method": {"name": "r²SCAN with spin–orbit coupling", "program": "dft", "known_error": "In our tests on 11 semiconductors with no atom heavier than tellurium, r²SCAN's split-off energies were typically 5% under the measured ones (in Carrier and Wei, arXiv:cond-mat/0403409), while its gaps are usually too narrow, and its spin splittings have had only one test against measurement (Sakano et al., arXiv:1205.3005)."}, "notes": ["The bands, and so the gap, were made self-consistent with spin–orbit coupling, with no atom moved.", "The remaining notes are on the crystal's structure and ground state.", "Without spin–orbit coupling, a narrow gap in r²SCAN+rVV10 of a compound of Sb, Te, Hg or Tl can be too wide as well as too narrow.", "With spin–orbit coupling a gap in r²SCAN+rVV10 is usually too narrow, so it needn't be nearer the real one than the gap without."], "structure": {"cell": {"a": 6.518, "c": 13.042}, "sites": [["Hg", "2a", 0, 0, 0], ["Cd", "2b", 0, 0, 0.5], ["Cd", "4d", 0, 0.5, 0.25], ["Te", "8i", 0.2494, 0.2494, 0.3747]], "relaxed_in": "r²SCAN+rVV10", "starting_structure": "a calculated one from the Alexandria database"}, "values": {"r²SCAN_gap_without_the_coupling_eV": 0.78, "r²SCAN_gap_with_the_coupling_eV": 0.52, "valence_top_at": "Γ", "conduction_bottom_at": "Γ", "valence_split_off_energy_eV": 0.81, "valence_spin_splitting_meV": 0, "conduction_spin_splitting_meV": 0, "conduction_spin_splitting_coefficient_α_eV_Å": "under 0.05"}, "measured": ["Measured on Cd0.75Hg0.25Te (alloy, F-43m): optical gap 1.15 eV (film, electrodeposited as x = 0.72, annealed at 300 C with Hg loss, optical absorption).", "Measured on Cd0.75Hg0.25Te (alloy, F-43m): optical gap 1.03 eV (film, electrodeposited, annealed at 300 C, optical absorption)."], "ground_state": {"method": "r²SCAN+rVV10", "program": "dft", "energy_above_hull_meV_per_atom": 3, "magnetic_order": "none"}, "notes_on_the_results": {"notes": ["Without the coupling, the valence edge at Γ has three levels within 3.3 meV. With it, the second pair of levels there lies 1.6 meV lower than the first, and the third 813 meV lower. That fits one threefold level which the crystal field has split, with a split-off energy of 812 meV, though the levels' orbitals weren't examined.", "Without the coupling, the conduction edge isn't a threefold level that lies clear of the other bands, so it gets no split-off energy.", "Spins at the valence edge: the band's two branches lie within 1 meV of each other. At Γ the level is fourfold, or nearly, so no one linear coefficient describes it. In the directions that were tried, a step of 0.004 Å⁻¹ parts the two levels nearest the gap as an α of up to 0.07 eV Å would, which doesn't count.", "Spins at the conduction edge: the band's two branches lie within 1 meV of each other. Near Γ they have no splitting that is linear in k, or one with a coefficient under 0.05 eV Å."]}, "run_times": {"this_property": ["r²SCAN single point, 2 runs (8 atoms): 5 s (32 k-points) and 15 s (147 k-points) on 4 vCPUs (Intel Xeon 6975P-C).", "r²SCAN single point with band energies, 2 runs (8 atoms, 75 k-points): 20 s (bands at 3 k-points) and 22 s (bands at 61 k-points) on 4 vCPUs (AMD EPYC).", "r²SCAN+SOC single point with band energies (8 atoms, 75 k-points, with a search for the band edges over many further k-points): 42 s on 16 vCPUs (AMD EPYC).", "Together these used 15 vCPU-minutes."]}}